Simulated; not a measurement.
{"formula": "SrCa7Mn8O21", "space_group": "P1", "property": "band gap", "method": {"name": "HSE06, without phonons or spin–orbit coupling", "program": "dft", "known_error": "In our tests HSE06 and r²SCAN disagreed on which magnets are half-metals, as on Co₂MnSi and Co₂FeSi, and we have no test of one spin's gap against measurement."}, "notes": ["HSE06 exaggerates a metal's splitting of the spins, and can make a half-metal of one that really has no such gap, or no moments.", "The calculation keeps the crystal's symmetry, so it could miss a gap that needs orbitals or charges to order, or atoms to pair.", "The remaining notes are on the crystal's structure and ground state.", "r²SCAN+U can choose the wrong magnetic order, or give one to a crystal that really has none."], "caution": "The crystal's structure or ground state is in some doubt; see the notes after the results.", "values": {"band_gap_eV": 0.0, "gap_of_one_spin_eV": 3.85, "sizes_of_the_largest_moments_within_atomic_spheres_μB": {"Mn": 3.29, "O": 0.12}}, "structure": {"cell": {"a": 7.513, "b": 7.508, "c": 7.771, "alpha": 89.99, "beta": 86.58, "gamma": 89.75}, "sites": [["Sr", "1a", -0.0028, 0.0006, 0.0042], ["Ca", "1a", 0.0312, 0.9949, 0.5205], ["Ca", "1a", 0.4874, 0.5007, 0.0287], ["Ca", "1a", 0.4854, 0.9728, 0.0181], ["Ca", "1a", 0.486, 0.4902, 0.516], ["Ca", "1a", 0.5004, 0.9635, 0.4942], ["Ca", "1a", 1.0037, 0.507, 1.0093], ["Ca", "1a", 0.9976, 0.5166, 0.5051], ["Mn", "1a", 0.2396, 0.2471, 0.2682], ["Mn", "1a", 0.2551, 0.7402, 0.2664], ["Mn", "1a", 0.2545, 0.7423, 0.7623], ["Mn", "1a", 0.2735, 0.2429, 0.7563], ["Mn", "1a", 0.7283, 0.2489, 0.7633], ["Mn", "1a", 0.7433, 0.7418, 0.2553], ["Mn", "1a", 0.7461, 0.2491, 0.2464], ["Mn", "1a", 0.7602, 0.747, 0.7488], ["O", "1a", 0.0073, 0.6984, 0.7726], ["O", "1a", 0.1904, 0.4992, 0.2379], ["O", "1a", 0.194, 0.2793, 0.5297], ["O", "1a", 0.239, 0.7207, 0.5107], ["O", "1a", 0.2191, 0.9946, 0.7403], ["O", "1a", 0.2999, 0.4938, 0.7924], ["O", "1a", 0.2486, 0.766, 0.0211], ["O", "1a", 0.2758, 0.2182, 0.0054], ["O", "1a", 0.2774, 0.9923, 0.2922], ["O", "1a", 0.4934, 0.2996, 0.2686], ["O", "1a", 0.5008, 0.697, 0.2744], ["O", "1a", 0.5098, 0.7858, 0.7449], ["O", "1a", 0.526, 0.2126, 0.6475], ["O", "1a", 0.6987, 0.9974, 0.228], ["O", "1a", 0.7463, 0.7196, 0.0122], ["O", "1a", 0.7365, 0.4898, 0.6949], ["O", "1a", 0.8058, 0.01, 0.7565], ["O", "1a", 0.8014, 0.4976, 0.2833], ["O", "1a", 0.796, 0.2864, 0.9857], ["O", "1a", 0.8083, 0.7843, 0.4806], ["O", "1a", 0.9879, 0.1895, 0.2816]], "relaxed_in": "r²SCAN+U (U = 1.7 eV on Mn)", "starting_structure": "a calculated one from the Materials Project"}, "ground_state": {"method": "r²SCAN+U", "program": "dft", "energy_above_hull_meV_per_atom": 95, "band_gap_eV": 0.0, "magnetic_order": "ferromagnetic", "kind_of_order_is_decided_in_this_method": false}, "notes_on_the_results": {"notes": ["It is a half-metal in HSE06: the minority spin has a gap of 3.85 eV, with the Fermi level about 2.0 eV above the gap's lower edge.", "In r²SCAN+U it is a half-metal too.", "The remaining notes are on the crystal's structure and ground state.", "The magnetic order is undecided, since the lowest states are too close to rank with confidence.", "The crystal comes out as a metal with its U, which suits insulators: a U favours moments, and an order of charges or orbitals that would open a gap can be missed."]}, "run_times": {"this_property": ["HSE06 single point with band energies, 2 runs (37 atoms, 36 k-points, bands at 10 k-points, spin-polarised): 7.6 to 7.7 min each on 32 vCPUs (Intel Xeon).", "PBEsol+U single point, 2 runs (37 atoms, 8 k-points, spin-polarised): 35 to 46 s each on 4 vCPUs (Intel Xeon).", "PBEsol+U search for the lowest filling of the orbitals (37 atoms, 8 k-points, spin-polarised, light settings): 95 s on 4 vCPUs (Intel Xeon).", "Together these used 8.4 vCPU-hours."]}}